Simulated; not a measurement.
{"formula": "Y6SeO12", "space_group": "R-3", "property": "point defect", "of": {"defect": "Fe on Y's site"}, "method": {"name": "r²SCAN supercell at one k-point, searched from several starting structures in PBEsol, corrected for its size, and set against HSE06's band edges", "program": "VASP 6.6.1, with our DFT code for the band edges and the permittivity, and pydefect 0.10.1 for the correction", "known_error": "Twenty-nine levels of Ti to Cu, nearly all in tetrahedral semiconductors, were 0.2 eV from measured ones on average, but both in gaps of over 3.5 eV were 0.8 too high; formation energies were 0.5 eV off for Schottky and Frenkel pairs, nearly all in halides, and a like calculation of neutral oxygen vacancies was 0.8 eV off."}, "notes": ["Charges from +3 to −3 were calculated, in a supercell of 76 atoms whose images lie 9.7 Å apart. There, at one mean-value k-point, away from Γ, VASP relaxed 37 defect structures with PBEsol, and then, with r²SCAN, the best at each charge that the defect held. A relaxation stops, often at its first step in the second functional, once it is predicted to gain under 4 meV more in the first or 8 meV in the second, and that gain is counted. One that runs out of steps may have up to 50 meV left. The size correction (after Kumagai and Oba) uses a static permittivity of 14.3 to 15.6 by axis.", "Only the nearest neighbours are listed, so longer bonds may be left out.", "The remaining notes are on the crystal's structure and ground state.", "The gap in r²SCAN is typically 20 to 30% too narrow, by our tests."], "caution": "Some of these results are doubtful; see the notes after them.", "values": {"stable_charges": null, "transition_levels": null, "formation_energy_with_fermi_level_at_valence_band_top_eV": null, "formation_energy_with_fermi_level_in_mid_gap_eV": null}, "structure": {"cell": {"a": 9.664, "c": 9.29}, "sites": [["Y", "18f", 0.045, 0.2554, 0.6456], ["Se", "3a", 0, 0, 0], ["O", "18f", 0.0337, 0.2266, 0.4033], ["O", "18f", 0.0436, 0.1772, 0.8925]], "relaxed_in": "r²SCAN", "starting_structure": "a guess, made by putting other elements into another crystal's structure, and relaxing or resizing it with learned potentials"}, "ground_state": {"method": "r²SCAN", "program": "our DFT code", "energy_above_hull_meV_per_atom": 8, "magnetic_order": "none"}, "notes_on_the_results": {"notes": ["The band edges are HSE06's, by our DFT code, 3.9 eV apart. Aligned by the mean electrostatic potential, HSE06's valence-band top lies 0.77 eV below r²SCAN's, and its conduction-band bottom 0.42 eV above r²SCAN's, whose gap is 2.72 eV with the supercell's settings. Unless it is said below, a deep level stays put while those edges move, so its depth changes by that edge's shift.", "The defect's levels aren't settled, since at a charge of 0 and −3 a run didn't finish or didn't settle.", "The study goes on without counting those runs of the defect, so none of the numbers below is settled. As the Fermi level rises through the gap, the defect's charge goes from +2 to +1, then −1, then −3. (+2/+1) lies 0.83 eV above the valence-band top and 3.09 eV below the conduction-band bottom. (+1/−1) lies 2.33 eV above the valence-band top and 1.59 eV below the conduction-band bottom. It takes more than one electron at once (negative U), and there the charge 0 lies 0.11 eV higher. (−1/−3) lies 2.65 eV above the valence-band top and 1.26 eV below the conduction-band bottom. It takes more than one electron at once (negative U), and there the charge −2 lies 0.22 eV higher.", "At a charge of −1, with four unpaired electrons and 87% of the atoms' spin on one Fe, it has 5 O at 1.81 to 2.06 Å, where Y had 7 O at 2.17 to 2.61 Å (of which 2 O are now 2.99 to 3.11 Å away), and lies 0.4 Å off the site. At a charge of +1, with four unpaired electrons and 87% of the atoms' spin on one Fe, it has 5 O at 1.82 to 2.15 Å, where Y had 7 O at 2.17 to 2.61 Å (of which 2 O are now 3.11 Å away), and lies 0.4 Å off the site. At a charge of −3, with four unpaired electrons and 86% of the atoms' spin on one Fe, it has 5 O at 1.82 to 2.05 Å, where Y had 7 O at 2.17 to 2.61 Å (of which 2 O are now 2.82 to 3.20 Å away), and lies 0.3 Å off the site. At a charge of +2, with three unpaired electrons and 88% of the atoms' spin on one Fe, it has 5 O at 1.76 to 2.10 Å, where Y had 7 O at 2.17 to 2.61 Å (of which 2 O are now 3.19 Å away), and lies 0.5 Å off the site.", "Formation energy, not settled: 1.62 eV with the Fermi level in mid-gap (−1.17 eV at the valence-band top and −2.12 eV at the conduction-band bottom), with chemical potentials, counted from the elements at 0 K, of −3.43 eV for Fe and −8.73 eV for Y, in equilibrium with solid Y₂O₃ from the Materials Project, solid Y₂O₂(SeO₄) (structure by analogy), solid YFeO₃ from the Materials Project and solid Y₂(SeO₃)₃ (structure by analogy). By these energies the crystal can't form from O₂ at 1000 K and 1 bar (−1.10 eV for O), so, of the growths that its competing phases allow, the one that needs the least of that gas is taken, whether or not it is the best. Where the energy is below zero, the defect would form until it had moved the Fermi level. These energies put the crystal 8 meV per atom above its competing phases of other formulas, which is within the functional's error, so it is taken as level with them, which narrows the chemical potentials' range or fixes them.", "At a charge of −1 the defect can capture a hole from the valence-band top, which frees 2.22 eV. Its luminescence isn't settled, since its levels aren't, so these numbers are only for information. The atoms then move, by 2.1 amu^½ Å in mass-weighted distance, and give 0.77 eV to phonons, so the emission peaks at 1.45 eV. Of that relaxation, 0.24 eV is the correction for the cell's size, mostly for the ions' polarisation beyond it. The motion and its forces are only those within the cell. By the forces that set off that motion, the phonons' mean energy is 56 meV, and so the Huang–Rhys factor is 14. That makes the band 0.49 eV wide at half its height in the cold, and 0.55 eV at 300 K. The two states' parabolas cross 0.69 eV up, which is the classical barrier to capture without light. Any error in HSE06's gap passes into these energies. This capture is at the level (0/−1), 2.22 eV above the valence-band top and 1.70 eV below the conduction-band bottom. That isn't among the levels above, since the state at a charge of 0 misses being stable by 0.11 eV where it comes nearest. In that state, with three unpaired electrons and 79% of the atoms' spin on one Fe, it has 5 O at 1.86 to 2.06 Å, where Y had 7 O at 2.17 to 2.61 Å (of which 2 O are now 3.09 to 3.12 Å away), and lies 0.4 Å off the site.", "At a charge of 0, −2 and −3 at least one starting structure didn't settle, or rearranged the whole cell, and is left out. Where Fe has a partly filled d or f shell, its levels are less sure, since r²SCAN misplaces such a shell. At a charge of +3 a state with four unpaired electrons lay lowest in PBEsol, but had some of its charge in a band. So the one that was kept, with no unpaired electrons, may be an excited state, and that charge more stable than it seems."]}, "run_times": {"this_property": ["Our DFT code, r²SCAN single point (19 atoms, 54 k-points): 7 s on 4 vCPUs (Intel Xeon).", "Our DFT code, HSE06 single point with band energies (19 atoms, 54 k-points, bands at 1 k-point): 68 s on 16 vCPUs (Intel Xeon).", "Our DFT code, r²SCAN single point with band energies (19 atoms, 100 k-points, bands at 4 k-points): 12 s on 4 vCPUs (Intel Xeon).", "Our DFT code, r²SCAN DFPT Γ-point phonons, permittivity and Born charges with their ground state (19 atoms, 81 k-points, further k-points of its own for the field's response): 54 s on 16 vCPUs (AMD EPYC).", "pydefect, finite-size charge corrections, 38 runs: 2 to 5 s each on 4 vCPUs (AMD EPYC), summing to 1.9 min.", "Its runs, timed or not, include those on the perfect crystal, and any on an element, but not those behind its hull of competing phases."]}}